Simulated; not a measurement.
{"formula": "YbPdF4", "space_group": "I4/mcm", "property": "relaxed structure and formation energy", "method": {"name": "r²SCAN", "program": "our DFT code", "known_error": "On oxides and halides in our tests, it missed measured formation enthalpies by 0.07 eV per atom and volumes by 1% on average. Its competing phases and elements may have used any of our builds. Put on one zero, their energies agreed within 0.13 meV per atom in nine of ten, but about one magnetic run in fifty ended in another state."}, "notes": ["A learned potential took the relaxation's first steps, and DFT finished it. No distortion of lower symmetry was looked for, except any that an order of spins or orbitals brings, so the crystal may be unstable against one.", "The values with spin–orbit coupling rest on a further run, with no atom moved and the spins started along c. All the others leave it out. In our tests on six compounds, our DFT code and VASP differed by 0.01 eV per atom on average in the coupling's effect on the formation energy.", "The hull is built from a list of measured and predicted phases of these elements, in the same method. Most of those were relaxed by a learned potential and then loosely by DFT, which in a few left the potential's cell as it was.", "In our tests the cohesive energies of 22 transition metals missed by 0.4 eV per atom on average, and a compound carries its elements' errors in proportion.", "The formation energy is relative to fcc Yb, fcc Pd (ferromagnetic in r²SCAN, unlike the real metal; the moments lower that metal by about 10 meV per Pd atom) and F₂ molecules.", "Our list of phases has no other structure of this formula, so none was compared.", "r²SCAN binds trivalent Yb too weakly, by about 0.6 eV for each Yb atom beyond its usual error, and divalent YbCl₂ by 0.4, in our tests against measurement. It also puts Yb's filled 4f levels too high, which narrows the gap of a compound of divalent Yb or closes it.", "Its gap is called direct or indirect in the zone of the magnetic cell, which is twice as large as the crystal's primitive cell and folds its bands.", "Beside the open 4f shell of trivalent Ce, Eu or Yb, the gap in r²SCAN usually opens at the 4f levels, and was 4 to 8 times too narrow in our tests on five oxides.", "r²SCAN can choose the wrong magnetic order, or give one to a crystal that really has none."], "caution": "Some of these results are doubtful; see the notes after them.", "values": {"formation_energy_eV_per_atom": -2.97, "energy_above_hull_meV_per_atom": 132, "cohesive_energy_eV_per_atom": 4.58, "band_gap_eV": 0.08, "gap_is_direct": true, "least_direct_gap_eV": 0.08, "density_g_per_cm3": 7.21, "volume_Å3_per_atom": 13.64, "magnetic_order": "antiferromagnetic", "kind_of_order_is_decided_in_this_method": false, "net_moment_μB_per_formula_unit": 0.0, "formation_energy_with_spin_orbit_eV_per_atom": -2.985, "band_gap_with_spin_orbit_eV": 0.08, "dimensions_of_bonding": 3, "is_polar": false, "nearest_neighbours_Å": {"Pd–F": 2.22, "Yb–F": 2.27}, "neighbours": {"Yb": "8 F at 2.27 Å", "Pd": "4 F at 2.22 Å [PdF₄ square, angles 80 to 100°]", "F": "1 Pd at 2.22 Å and 2 Yb at 2.27 Å"}, "shortest_distances_of_other_pairs_Å": {"Yb–Yb": 3.76, "Pd–Pd": 3.76, "Yb–Pd": 3.93}, "lowest_mixture_of_other_formulas": [{"formula": "YbF3", "space_group": "Pnma", "share_of_atoms": 0.667, "formation_energy_eV_per_atom": -4.123, "structure_is_from": "the Materials Project"}, {"formula": "PdF2", "space_group": "Pa-3", "share_of_atoms": 0.25, "formation_energy_eV_per_atom": -1.412, "structure_is_from": "the Materials Project"}, {"formula": "Pd", "share_of_atoms": 0.083}], "energy_above_that_mixture_meV_per_atom": 132}, "structure": {"cell": {"a": 5.32, "c": 11.564}, "sites": [["Yb", "4a", 0, 0, 0.25], ["Pd", "4d", 0, 0.5, 0], ["F", "16l", 0.1891, 0.6891, 0.147]], "relaxed_in": "r²SCAN", "before_relaxation": {"source": "a calculated one from the Open Quantum Materials Database", "space_group": "I4/mcm", "cell": {"a": 5.339, "c": 10.378}, "sites": [["Yb", "4a", 0, 0, 0.25], ["Pd", "4d", 0, 0.5, 0], ["F", "16l", 0.1814, 0.6814, 0.1391]]}}, "notes_on_the_results": {"notes": ["Through its 8 F, Yb shares edges with 4 Yb, and corners with 8 Pd. Through its 4 F, Pd shares corners with 8 Yb.", "The PdF₂ in the mixture lies 2 meV per atom below its usual form, which is in space group P4_2/mnm (COD 2310524).", "The relaxed crystal is itself among the listed phases, one built by analogy with a form of CaPdF₄.", "The magnetic order is undecided, since the lowest states are too close to rank with confidence.", "Spin–orbit coupling changes the gap by at most a third, and on average narrows the direct gaps by under a third of the least one, so the bands are taken not to be inverted by it. Its band edges weren't searched for again with spin–orbit coupling, so its gap with that may be too wide."]}, "run_times": {"relaxation_and_ground_state": ["The learned potential PET-MAD, first guess at the structure, which DFT may not use (12 atoms): 11 s on 4 vCPUs (AMD EPYC).", "Our DFT code, r²SCAN single point (12 atoms, 75 k-points, spin-polarised): 20 s on 4 vCPUs (AMD EPYC).", "Our DFT code, r²SCAN relaxation, 2 runs (12 atoms, 245 k-points, spin-polarised): 10 s (7 steps) and 10 s (2 steps) on 16 vCPUs.", "Our DFT code, r²SCAN single point, 20 runs (light settings): from 7 s (12 atoms, 75 k-points, spin-polarised) to 64 s (24 atoms, 64 k-points, spin-polarised) on 4 vCPUs, summing to 8.5 min.", "Our DFT code, r²SCAN single point, 11 runs (spin-polarised): from 5 s (24 atoms, 64 k-points, light settings) to 38 s (24 atoms, 300 k-points) on 16 vCPUs, summing to 3.1 min.", "Our DFT code, r²SCAN single point with band energies, 3 runs (24 atoms, spin-polarised): from 13 s (100 k-points, bands at 10 k-points) to 1.8 min (300 k-points, bands at 91 k-points) on 16 vCPUs, summing to 2.4 min.", "Our DFT code, r²SCAN+SOC single point with band energies (24 atoms, 100 k-points, bands at 10 k-points): 66 s on 16 vCPUs (Intel Xeon).", "Together these used 2.4 vCPU-hours."]}}